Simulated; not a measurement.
{"formula": "Sr3Pd3Zn8", "space_group": "Immm", "property": "relaxed structure and formation energy", "method": {"name": "r²SCAN", "program": "dft", "known_error": "On alloys and other crystals with few anions or none in our tests, it missed measured formation enthalpies by 0.05 eV per atom and volumes by 1.5% on average. Its competing phases and elements may have used any of our builds. Put on one zero, their energies agreed within 0.13 meV per atom in nine of ten, but about one magnetic run in fifty ended in another state."}, "notes": ["A learned potential took the relaxation's first steps, and DFT finished it. No distortion of lower symmetry was looked for, except any that an order of spins or orbitals brings, so the crystal may be unstable against one.", "The hull is built from a list of measured and predicted phases of these elements, in the same method. Most of those were relaxed by a learned potential and then loosely by DFT, which in a few left the potential's cell as it was.", "In our tests the cohesive energies of 22 transition metals missed by 0.4 eV per atom on average, and a compound carries its elements' errors in proportion.", "The states at the Fermi level are averaged over about 0.1 eV.", "A label such as Sr1 counts that element's sites, in the structure's order.", "The formation energy is relative to fcc Sr (ferromagnetic in r²SCAN, unlike the real metal; the moments lower that metal by about 8 meV per Sr atom), fcc Pd (ferromagnetic in r²SCAN, unlike the real metal; the moments lower that metal by about 10 meV per Pd atom) and hcp Zn.", "Our list of phases has no other structure of this formula, so none was compared."], "values": {"formation_energy_eV_per_atom": -0.407, "energy_above_hull_meV_per_atom": 50, "cohesive_energy_eV_per_atom": 2.51, "band_gap_eV": 0.0, "states_at_fermi_level_per_eV_per_atom": 0.4, "unenhanced_sommerfeld_coefficient_mJ_per_K2_per_mol_of_atoms": 0.94, "density_g_per_cm3": 6.6, "volume_Å3_per_atom": 19.87, "magnetic_order": "none", "dimensions_of_bonding": 3, "is_polar": false, "nearest_neighbours_Å": {"Pd–Zn": 2.59, "Sr–Pd": 3.14, "Sr–Zn": 3.14}, "neighbours": {"Sr1": "12 Zn (4 at 3.14 and 8 at 3.57 Å) and 4 Pd at 3.46 Å", "Sr2": "4 Pd (2 at 3.14 and 2 at 3.20 Å) and 10 Zn (4 at 3.18, 4 at 3.26 and 2 at 3.38 Å)", "Pd1": "4 Zn at 2.62 Å, 4 Sr at 3.14 Å and 4 Pd at 3.15 Å [distorted cuboctahedron]", "Pd2": "6 Zn (2 at 2.59 and 4 at 2.63 Å), 2 Pd at 3.15 Å and 4 Sr (2 at 3.20 and 2 at 3.46 Å)", "Zn1": "3 Pd (1 at 2.62 and 2 at 2.63 Å), 4 Zn (2 at 2.65, 1 at 2.70 and 1 at 2.92 Å) and 3 Sr (1 at 3.14 and 2 at 3.18 Å)", "Zn2": "1 Pd at 2.59 Å, 6 Zn (3 at 2.65 to 2.70 and 3 at 3.14 to 3.34 Å) and 5 Sr (2 at 3.26, 1 at 3.38 and 2 at 3.57 Å)"}, "lowest_mixture_of_other_formulas": [{"formula": "SrZn5", "space_group": "Pnma", "share_of_atoms": 0.357, "formation_energy_eV_per_atom": -0.26, "structure_is_from": "the Materials Project"}, {"formula": "SrPd2Zn3", "space_group": "P6/mmm", "share_of_atoms": 0.357, "formation_energy_eV_per_atom": -0.561, "structure_is_by_analogy": true}, {"formula": "SrPdZn", "space_group": "P6_3/mmc", "share_of_atoms": 0.286, "formation_energy_eV_per_atom": -0.573, "structure_is_from": "Alexandria"}], "energy_above_that_mixture_meV_per_atom": 50}, "structure": {"cell": {"a": 4.372, "b": 9.899, "c": 12.858}, "sites": [["Sr", "2a", 0, 0, 0], ["Sr", "4i", 0, 0, 0.3248], ["Pd", "2d", 0.5, 0, 0.5], ["Pd", "4h", 0, 0.2294, 0.5], ["Zn", "8l", 0, 0.2802, 0.1137], ["Zn", "8l", 0, 0.3415, 0.3181]], "relaxed_in": "r²SCAN", "before_relaxation": {"source": "a calculated one from the Alexandria database", "space_group": "Immm", "cell": {"a": 4.413, "b": 9.93, "c": 13.054}, "sites": [["Sr", "2a", 0, 0, 0], ["Sr", "4i", 0, 0, 0.3247], ["Pd", "2d", 0.5, 0, 0.5], ["Pd", "4h", 0, 0.2279, 0.5], ["Zn", "8l", 0, 0.2799, 0.117], ["Zn", "8l", 0, 0.3516, 0.322]]}}, "notes_on_the_results": {"notes": ["No lower state came from starting with parallel spins."]}, "run_times": {"relaxation_and_ground_state": ["The learned potential PET-MAD, first guess at the structure, which DFT may not use (14 atoms): 11 s on 4 vCPUs (AMD EPYC).", "r²SCAN single point, 2 runs (14 atoms): 15 s (135 k-points, light settings) and 41 s (45 k-points, spin-polarised) on 4 vCPUs (Intel Xeon).", "r²SCAN single point, 3 runs (14 atoms): from 6 s to 12 s (both of those: 135 k-points, spin-polarised, light settings) on 16 vCPUs, summing to 25 s.", "r²SCAN relaxation (14 atoms, 135 k-points, 6 steps): 11 s on 16 vCPUs (AMD EPYC).", "r²SCAN single point with band energies (14 atoms, 160 k-points, bands at 135 k-points): 19 s on 16 vCPUs (Intel Xeon).", "Together these used 19 vCPU-minutes."]}}